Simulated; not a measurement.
{"formula": "Ba4Pt2Br", "space_group": "R-3m", "property": "relaxed structure and formation energy", "method": {"name": "r²SCAN+rVV10", "program": "our DFT code", "known_error": "On layered crystals in our tests, it missed measured formation enthalpies by 0.08 eV per atom and volumes by 1.9% on average. Its competing phases and elements may have used any of our builds. Put on one zero, their energies agreed within 0.13 meV per atom in nine of ten, but about one magnetic run in fifty ended in another state."}, "notes": ["A learned potential took the relaxation's first steps, and DFT finished it. No distortion of lower symmetry was looked for, except any that an order of spins or orbitals brings, so the crystal may be unstable against one.", "The values with spin–orbit coupling rest on a further run, with no atom moved. All the others leave it out. In our tests on six compounds, our DFT code and VASP differed by 0.01 eV per atom on average in the coupling's effect on the formation energy.", "The hull is built from a list of measured and predicted phases of these elements, in the same method. Most of those were relaxed by a learned potential and then loosely by DFT, which in a few left the potential's cell as it was.", "In our tests the cohesive energies of 22 transition metals missed by 0.4 eV per atom on average, and a compound carries its elements' errors in proportion.", "The states at the Fermi level are averaged over about 0.1 eV.", "A label such as Ba1 counts that element's sites, in the structure's order.", "The formation energy is relative to bcc Ba, fcc Pt and solid Br₂.", "Our list of phases has no other structure of this formula, so none was compared."], "structure": {"cell": {"a": 4.516, "c": 46.352}, "sites": [["Ba", "6c", 0, 0, 0.1232], ["Ba", "6c", 0, 0, 0.2837], ["Pt", "6c", 0, 0, 0.4198], ["Br", "3a", 0, 0, 0]], "relaxed_in": "r²SCAN+rVV10", "before_relaxation": {"source": "a calculated one from the Alexandria database", "space_group": "R-3m", "cell": {"a": 4.605, "c": 47.062}, "sites": [["Ba", "6c", 0, 0, 0.1237], ["Ba", "6c", 0, 0, 0.283], ["Pt", "6c", 0, 0, 0.4205], ["Br", "3a", 0, 0, 0]]}}, "values": {"formation_energy_eV_per_atom": -1.126, "energy_above_hull_meV_per_atom": 0, "cohesive_energy_eV_per_atom": 4.36, "band_gap_eV": 0.0, "states_at_fermi_level_per_eV_per_atom": 0.44, "unenhanced_sommerfeld_coefficient_mJ_per_K2_per_mol_of_atoms": 1.05, "density_g_per_cm3": 6.2, "volume_Å3_per_atom": 38.99, "magnetic_order": "none", "formation_energy_with_spin_orbit_eV_per_atom": -1.081, "band_gap_with_spin_orbit_eV": 0.0, "states_at_fermi_level_with_spin_orbit_per_eV_per_atom": 0.46, "dimensions_of_bonding": 2, "is_polar": false, "nearest_neighbours_Å": {"Ba–Pt": 3.11, "Ba–Br": 3.48}, "neighbours": {"Ba1": "3 Pt at 3.11 Å", "Ba2": "3 Pt at 3.12 Å and 3 Br at 3.48 Å", "Pt": "6 Ba (3 at 3.11 and 3 at 3.12 Å) [octahedron]", "Br": "6 Ba at 3.48 Å [BrBa₆ octahedron, angles 81 to 99°]"}, "lowest_mixture_of_other_formulas": [{"formula": "Ba2PtBr", "space_group": "R-3m", "share_of_atoms": 0.571, "formation_energy_eV_per_atom": -1.45, "structure_is_from": "Alexandria"}, {"formula": "Ba2Pt", "space_group": "R-3m", "share_of_atoms": 0.429, "formation_energy_eV_per_atom": -0.668, "structure_is_from": "Alexandria"}], "energy_above_that_mixture_meV_per_atom": -11}, "notes_on_the_results": {"notes": ["Through its 3 Br, Ba2 shares edges with 3 Ba, and corners with 9 Ba (Ba–Br–Ba 81 to 180°). That count leaves out Pt.", "The strongest bonds, judged by their lengths, form layers, and the shortest contact between those is Ba–Ba at 4.80 Å.", "The relaxed crystal is itself among the listed phases, one from Alexandria.", "No moments survive from a start with parallel spins. The first, coarse run had moments, which died in the relaxation."]}, "run_times": {"relaxation_and_ground_state": ["The learned potential PET-MAD, first guess at the structure, which DFT may not use (7 atoms): 8 s on 4 vCPUs (AMD EPYC).", "Our DFT code, r²SCAN+rVV10 single point, 3 runs (7 atoms): from 10 s (128 k-points, light settings) to 18 s (49 k-points, spin-polarised) on 4 vCPUs (Intel Xeon), summing to 45 s.", "Our DFT code, r²SCAN+rVV10 relaxation, 2 runs (7 atoms): 12 s (432 k-points, 4 steps) and 15 s (128 k-points, spin-polarised, 5 steps) on 16 vCPUs (Intel Xeon).", "Our DFT code, r²SCAN+rVV10 single point with band energies (7 atoms, 196 k-points, bands at 104 k-points): 16 s on 16 vCPUs (Intel Xeon).", "Our DFT code, r²SCAN+rVV10 single point with density of states (7 atoms, 100 k-points, 800-point k-mesh for the density of states): 10 s on 16 vCPUs (Intel Xeon).", "Our DFT code, r²SCAN+rVV10+SOC single point with density of states (7 atoms, 100 k-points, 800-point k-mesh for the density of states): 28 s on 16 vCPUs (Intel Xeon).", "Together these used 25 vCPU-minutes."]}}